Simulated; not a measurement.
{"formula": "Y2Pt6Al", "space_group": "C2/m", "property": "surface energy and work function", "of": {"face": "(0 0 1)", "termination": "3 Pt, with Y at 1.03 Å beneath it as cut"}, "method": {"name": "r²SCAN on a slab", "program": "dft", "known_error": "In our r²SCAN tests, work functions were 0.2 eV too low on average and up to 0.7 (37 faces of 16 crystals), and five elements' mean surface energies within 21% of measurement; compounds' are untested."}, "notes": ["The surface stress is rough: in our test on one face of a metal, it went from 0.8 to 1.9 N/m with the mesh and the thickness.", "The cut breaks 26.2 Pt–Pt (2.83 to 2.89 Å) and 14.9 Y–Pt (3.69 Å) bonds per nm², for the two new faces together.", "The slab is bare and stoichiometric. A learned potential (PET-OMat) chose its cut and starting positions, from which r²SCAN relaxed it. A reconstruction may have been missed, and no other thickness was tried.", "The values leave out spin–orbit coupling."], "values": {"surface_energy_J_per_m2": 0.92, "work_function_eV": 4.61, "tensile_surface_stress_averaged_over_directions_N_per_m": 1.0, "outer_atoms_move_out_from_slab_middle_A": {"Pt": -0.06}}, "structure": {"cell": {"a": 9.598, "b": 5.577, "c": 6.238, "beta": 104.15}, "sites": [["Y", "4i", 0.3546, 0, 0.1374], ["Pt", "4i", 0.12, 0, 0.6924], ["Pt", "8j", 0.1337, 0.2574, 0.3079], ["Al", "2a", 0, 0, 0]], "relaxed_in": "r²SCAN", "starting_structure": "a calculated one from the Alexandria database", "slab": {"atoms": 27, "thickness_A": 18.1, "surface_cell": {"a": 5.55, "b": 5.55, "gamma": 60.3}}}, "ground_state": {"method": "r²SCAN", "program": "dft", "energy_above_hull_meV_per_atom": 0, "magnetic_order": "none"}, "run_times": {"this_property": ["The learned potential PET-OMat, first guess at the structure, which DFT may not use (9 atoms): 12 s on 4 vCPUs (AMD EPYC).", "The learned potential PET-OMat, screening and relaxations of candidate slabs, 3 runs (at most 112 atoms): from 33 s (1 face) to 2.2 min (14 faces) on 16 vCPUs, summing to 3.4 min.", "r²SCAN relaxation in a fixed cell, 3 runs (27 atoms, cell with vacuum): from 31 s (42 k-points, 4 steps) to 62 s (42 k-points, 5 steps) on 16 vCPUs (Intel Xeon), summing to 2.3 min.", "r²SCAN single point, 6 runs: from 24 s (9 atoms, 1,100 k-points) to 84 s (27 atoms, 90 k-points, cell with vacuum) on 16 vCPUs (Intel Xeon), summing to 5.8 min.", "Together these used 3.1 vCPU-hours.", "These runs were for 3 cuts of its faces together."]}}